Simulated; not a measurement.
{"subject": "Diffusion of one W adatom on two layers of pseudomorphic Pd on Mo(110)", "series": ["Adatoms on two layers of pseudomorphic Pd on Mo(110), in which the adatom changes", "W adatoms on Mo(110), with a pseudomorphic cap beneath them, in which the cap changes"], "substrate": "The cell has Mo₄₈Pd₃₂ and one adatom, in 10.89 × 10.89 Å at 109°, and is 24.4 Å high. It was cut from the bcc crystal (a = 3.143 Å in r²SCAN+rVV10), with close-packed rows along x, and its lowest 32 atoms are held. The added element's arrangement is a chosen model, begun on the sites that continue the metal's own stacking, and wasn't compared with others, such as mixed, clustered or misfitted ones. The clean slab was relaxed in each semilocal method, also from one random shake, after which it distorted by up to 0.47 Å in r²SCAN+rVV10 (which lowers the cell by 0.94 eV). Each method keeps its own lowest structure, and the others' began from r²SCAN+rVV10's. The lowest site's slab was also relaxed without its adatom. That found nothing lower in r²SCAN+rVV10, PBEsol and RPBE, though in r²SCAN+rVV10, PBEsol and RPBE the whole top layer has moved with the adatom on it, which may depend on the cell's size. No other reconstruction was tried, whatever the real face does.", "method": {"r²SCAN+rVV10": "Plane-wave PAW in the DFT code, with a cutoff of 450 eV (the middle of a smooth one), 3 × 3 k-points centred on Γ, Gaussian smearing of 0.15 eV extrapolated to zero, and a dipole correction. Spin is collinear, with a free moment. Each site and saddle is converged to 0.03 eV/Å on DFT's own forces, and each saddle's DFT curvature along its path is negative or nearly zero, unless a doubt says otherwise. Forces had an SCF tolerance of 1e-6 eV an atom, which is looser than the default. Each energy had the default, and the program's search for lower electronic states.", "PBEsol": "Converged in the same way at its own lattice constant (-0.4%), with a cutoff of 420 eV. r²SCAN+rVV10's points didn't give its barriers, so it had a search of its own, from those paths.", "RPBE": "Converged in the same way at its own lattice constant (+1.0%), with a cutoff of 420 eV. Its points began at r²SCAN+rVV10's, and it had no search of its own for other sites or paths.", "search": "The learned potential PET-MAD-S v1.6.0 and then PET-OMAD-S v1.0.0, corrected to this case's 97 r²SCAN+rVV10 points, proposed the structures. From 9 unlike places it found 2 sites and traced 15 paths between sites, and 3 exchanges with one surface atom, of which DFT followed the lowest if it came within about 0.6 eV of the hops. Every energy here is DFT's, but which sites a saddle joins, and the stability of each point in other directions, rest on that corrected potential.", "left_out": "The energies have no zero-point or thermal part, and no spin–orbit coupling. The cell is neutral, and the surface has no defects but those named."}, "known_errors": ["No measurement on a strained, capped, alloyed or partly covered metal was compared. Against 87 measured barriers on flat faces, mostly of metals, r²SCAN+rVV10's median error is 26% (0.08 eV), more often too high than too low, which misses our mark of 20%. Between cases that share an adatom or a substrate and differ by over 0.1 eV, it has the right order in 169 of 186 pairs, with a mean error of 47% of the mean difference. The measurements have errors too, and those of different laboratories sometimes differ severalfold. On the 67 that all three have, the median errors are 25% in r²SCAN+rVV10, 26% in PBEsol and 19% in RPBE.", "Against 26 measured adsorption energies of metal atoms, nearly all on metals, r²SCAN+rVV10's median error is 26% (0.53 eV; always guessing the measured median gives 15%), and it binds too strongly in 21. That misses our mark of 10%.", "A harder search from other starts, begun on another potential, was made for 24 random cases of this sort. It changed none of 31 barriers by over 0.03 eV, and 2 more had a value in only one of the searches. Rearranged structures are only met by chance, and it met one over 0.1 eV below the usual search's lowest in 1 of those cases. In one its lowest site was 1.6 eV (20%) higher.", "In 15 random cases on flat metals, two more layers with a finer k-mesh and more vacuum changed barriers by a mean of 0.01 eV (2% of their mean size) and at most 0.03 eV, and adsorption energies by a mean of 0.04 eV (1% or less of their mean size) and at most 0.14 eV. In 1 case the larger cell gave no barrier. In one more the two cells' lowest sites were unlike structures, 2.8 eV apart.", "In 11 random cases on flat metals, a wider cell changed barriers by a mean of 0.01 eV (3% of their mean size) and at most 0.07 eV, and adsorption energies by a mean of 0.04 eV (1% of their mean size) and at most 0.11 eV. In one more the two cells' lowest sites were unlike structures, 1.1 eV apart."], "meanings": "An adsorption energy is from the clean slab and the free atom, and is negative where the atom binds. A barrier for hopping is the highest saddle on the lowest route that was found from the adatom's lowest site to a copy of it, less that site's energy. A structure counts as rearranged, and not as a site, if an atom of the slab has left its place, or if the adatom lies over 2 Å below where it would touch the slab from above (by covalent radii). In an exchange the adatom takes a surface atom's place, and that atom becomes the adatom. Its barrier also counts from the lowest site.", "doubts": ["Some of these results are doubtful; see the notes after them."], "energies_eV": {"barrier for hopping, in the easiest direction": {"r²SCAN+rVV10": 0.57, "RPBE": 0.556}, "barrier for exchange with a surface atom": {"r²SCAN+rVV10": 0.177, "PBEsol": 0.087, "RPBE": 0.251}, "adsorption energy": {"r²SCAN+rVV10": -5.938, "PBEsol": -6.868, "RPBE": -5.27}, "energy after an exchange, from the adatom's lowest site": {"r²SCAN+rVV10": -1.225}, "adsorption energy in the rearranged structure": {"r²SCAN+rVV10": -7.163}}, "not_found": ["PBEsol has no barrier for hopping in the easiest direction, as it didn't converge on a saddle at the top of the path."], "agreement_between_methods": ["The barrier for hopping spans 0.014 eV among these 2 methods, or 2% of their mean size.", "The adsorption energy spans 1.598 eV among these 3 methods, or 27% of their mean size.", "Of the easiest hop and exchange, exchange is lower in r²SCAN+rVV10 and RPBE.", "They agree on the sign of each energy that more than one of them gives."], "routes_in_r²SCAN+rVV10": {"barrier for hopping, in the easiest direction": "Routes of this height span the whole plane. On the corrected potential one of them has 2 moves, of 0.8 and 2.0 Å, and advances by (-2.7, 0.0) Å.", "barrier for exchange with a surface atom": "On the corrected potential the Pd atom that is pushed out ends 1.9 Å from where the adatom was, across [001]."}, "sites_and_saddles_in_r²SCAN+rVV10": {"lowest site": {"nearest_neighbours_A": "1 Pd at 2.33, 1 Pd at 2.34, 2 Pd at 2.37", "height_over_the_clean_slab's_outermost_atom_A": 1.17, "most_displaced_atom_of_the_slab": "Pd, by 1.12 Å, with its neighbours 1 W at 2.33 Å", "adatom's_Bader_charge_e": 0.98, "adatom's_Hirshfeld_moment_muB": 0.95, "cell's_moment_muB": 1.01, "change_in_the_work_function_eV": -0.33, "atoms_around_the_adatom_A": "W 0.00 0.00 0.00; Pd 1.39 1.59 -0.99; Pd -1.37 -1.56 -1.09; Pd -1.59 1.41 -1.03; Pd 1.54 -1.41 -1.12; Pd -0.23 0.24 -3.22; Pd 0.02 3.89 -1.13; Pd -0.14 -3.93 -1.12; Pd 2.52 0.27 -3.24; Pd 0.39 -2.42 -3.37"}, "saddle of the hop": {"energy_over_the_lowest_site_eV": 0.57, "nearest_neighbours_A": "1 Pd at 2.30, 1 Pd at 2.34, 1 Pd at 2.39, 1 Pd at 2.46", "height_over_the_clean_slab's_outermost_atom_A": 0.7, "most_displaced_atom_of_the_slab": "Pd, by 1.15 Å, with its neighbours 1 Pd at 2.70, 1 Pd at 2.72, 1 Pd at 2.75, 1 Pd at 2.80, 2 Pd at 2.86, 1 Pd at 2.89, 1 Pd at 2.90, 1 Pd at 3.04 Å", "adatom's_Bader_charge_e": 1.02, "adatom's_Hirshfeld_moment_muB": 0.8, "cell's_moment_muB": 0.75, "change_in_the_work_function_eV": -0.2, "adatom's_rough_share_of_the_motion_along_the_path": 0.4, "atoms_around_the_adatom_A": "W 0.00 0.00 0.00; Pd 0.27 2.23 -0.53; Pd 1.56 -1.59 -0.71; Pd -1.25 -1.94 -0.60; Pd -2.24 0.84 -0.58; Pd -0.62 -0.07 -2.75; Pd 2.82 1.12 -0.64; Pd 2.09 -0.06 -2.92; Pd 0.25 -2.68 -2.89; Pd 1.17 2.50 -2.95; Pd -1.59 2.49 -2.83"}, "saddle of the exchange": {"energy_over_the_lowest_site_eV": 0.177, "nearest_neighbours_A": "1 Pd at 2.28, 1 Pd at 2.33, 2 Pd at 2.36, 1 Pd at 2.68", "height_over_the_clean_slab's_outermost_atom_A": 0.58, "most_displaced_atom_of_the_slab": "Pd, by 1.49 Å, with its neighbours 1 W at 2.28, 1 Pd at 2.49 Å", "adatom's_Bader_charge_e": 1.04, "adatom's_Hirshfeld_moment_muB": 0.52, "cell's_moment_muB": 0.45, "change_in_the_work_function_eV": -0.19, "adatom's_rough_share_of_the_motion_along_the_path": 0.73, "atoms_around_the_adatom_A": "W 0.00 0.00 0.00; Pd 1.46 1.74 -0.26; Pd 1.40 -1.78 -0.52; Pd -1.83 1.41 -0.45; Pd -1.67 -1.57 -0.54; Pd -0.49 0.23 -2.62; Pd 2.23 0.18 -2.58; Pd 0.12 -2.40 -2.80; Pd -0.20 3.69 -0.52; Pd -0.38 -3.96 -0.54; Pd 1.19 2.74 -2.76; Pd 3.97 -1.23 -0.63"}, "end of the exchange": {"energy_over_the_lowest_site_eV": -1.225, "nearest_neighbours_A": "1 Pd at 2.37, 1 Pd at 2.50, 1 Pd at 2.56, 1 Pd at 2.57, 1 Pd at 2.62, 1 Pd at 2.64, 2 Pd at 2.65", "height_over_the_clean_slab's_outermost_atom_A": -0.15, "most_displaced_atom_of_the_slab": "Pd, by 2.08 Å, with its neighbours 1 W at 2.37 Å", "place": "in the place of the atom that it pushed out", "adatom's_Bader_charge_e": 1.25, "adatom's_Hirshfeld_moment_muB": 0.0, "change_in_the_work_function_eV": -0.44, "atoms_around_the_adatom_A": "W 0.00 0.00 0.00; Pd -0.65 -1.32 1.86; Pd -1.19 2.18 0.30; Pd 1.30 0.74 -2.08; Pd 2.53 -0.38 0.24; Pd 1.53 2.11 0.25; Pd -1.50 0.80 -2.01; Pd -2.61 -0.43 0.18; Pd -0.56 -1.76 -1.90; Pd 0.93 -2.74 0.22; Pd 2.17 -1.84 -2.06; Pd -1.82 -3.10 0.18; Pd 0.22 3.28 -2.00; Mo -0.10 -0.28 -4.16"}, "other site 1": {"energy_over_the_lowest_site_eV": 0.076, "place": "a long bridge (the lattice's own site)", "nearest_neighbours_A": "1 Pd at 2.33, 1 Pd at 2.34, 1 Pd at 2.37, 1 Pd at 2.38", "height_over_the_clean_slab's_outermost_atom_A": 1.15, "most_displaced_atom_of_the_slab": "Pd, by 0.68 Å", "adatom's_Bader_charge_e": 0.98, "adatom's_Hirshfeld_moment_muB": 0.94, "cell's_moment_muB": 1.01, "change_in_the_work_function_eV": -0.32, "atoms_around_the_adatom_A": "W 0.00 0.00 0.00; Pd -1.40 -1.57 -1.00; Pd 1.36 1.59 -1.04; Pd 1.61 -1.37 -1.06; Pd -1.55 1.44 -1.08; Pd 0.27 -0.19 -3.23; Pd -0.05 -3.87 -1.12; Pd -2.47 -0.20 -3.25; Pd 0.14 3.97 -1.11; Pd -0.44 2.44 -3.33"}, "rearranged structure": {"energy_over_the_lowest_site_eV": -1.224, "nearest_neighbours_A": "1 Pd at 2.37, 1 Pd at 2.50, 2 Pd at 2.56, 1 Pd at 2.61, 1 Pd at 2.63, 1 Pd at 2.64, 1 Pd at 2.65", "height_over_the_clean_slab's_outermost_atom_A": -0.15, "most_displaced_atom_of_the_slab": "Pd, by 2.63 Å, with its neighbours 1 Pd at 2.67, 1 Pd at 2.70, 2 Pd at 2.73, 1 Pd at 2.76, 1 Pd at 2.77, 1 Pd at 2.94, 1 Pd at 3.01 Å", "adatom's_Bader_charge_e": 1.26, "adatom's_Hirshfeld_moment_muB": 0.0, "change_in_the_work_function_eV": -0.43, "atoms_around_the_adatom_A": "W 0.00 0.00 0.00; Pd -0.61 -1.34 1.86; Pd -1.21 2.16 0.31; Pd 1.31 0.74 -2.07; Pd 2.52 -0.39 0.25; Pd 1.52 2.10 0.26; Pd -1.50 0.79 -2.02; Pd -2.60 -0.43 0.20; Pd -0.55 -1.77 -1.89; Pd 0.94 -2.79 0.23; Pd 2.18 -1.84 -2.05; Pd -1.81 -3.10 0.19; Pd 0.22 3.28 -1.99; Mo -0.09 -0.28 -4.15"}}, "in_the_other_searches": {"PBEsol": {"lowest site": {"nearest_neighbours_A": "1 Pd at 2.33, 1 Pd at 2.34, 1 Pd at 2.36, 1 Pd at 2.37", "size_of_the_adatom's_moment_muB": 0.55}}}, "clean_surface": {"work_function_eV": {"r²SCAN+rVV10": 5.3, "PBEsol": 5.35, "RPBE": 5.06}, "top_layer's_d_band_centre_from_the_Fermi_level_eV": {"r²SCAN+rVV10": {"Pd": -1.67}}}, "free_atom": {"moment_muB": {"r²SCAN+rVV10": 6.0, "PBEsol": 6.0, "RPBE": 6.0}, "note": "Each is that method's lowest state, while the real atom has 4 unpaired electrons (by ASE's table)."}, "notes_on_the_results": {"doubts": ["r²SCAN+rVV10 converged on a lower minimum than the one given, which the search's last paths don't include, so it may have missed a lower site.", "The search met a structure in which the atom has gone beneath the surface, or displaced or reacted with its atoms, and which is 1.22 eV lower in r²SCAN+rVV10 and 1.31 eV lower in PBEsol. So any barriers are those of a metastable adatom, and the barrier to that structure, which wasn't calculated, may be lower.", "In r²SCAN+rVV10 and PBEsol a path between sites that is lower than the hop leads down into a rearranged structure, on the corrected potential. It wasn't counted as a hop, so the atom may well sink or react before it hops, and no rates are given.", "At the lowest site one of the slab's atoms has moved by 1.1 Å, so the adatom is partly embedded or the surface has buckled under it.", "At the saddle of the exchange an atom far from the adatom has moved by 0.8 Å, so its energy probably depends on the cell's size."]}, "run_times": ["r²SCAN+rVV10 relaxation of a bulk metal in the DFT code (1 atoms): 9 s on 8 vCPUs (AMD EPYC).", "r²SCAN+rVV10 relaxation of a clean slab (80 atoms): 686 s on 16 vCPUs (AMD EPYC).", "search for sites and paths on the learned potential PET-MAD-S v1.6.0 (81 atoms): 1,097 s on 8 vCPUs (Intel Xeon).", "r²SCAN+rVV10 single points that steer the search in the DFT code, 16 runs (81 atoms): 12 to 29 s each on one H100.", "search for sites and paths on the learned potential PET-OMAD-S v1.0.0, corrected to the DFT points so far, 11 runs (81 atoms): 479 to 3,108 s each on 8 vCPUs (AMD EPYC, Intel Xeon).", "search for sites and paths on the learned potential PET-OMAD-S v1.0.0, corrected to the DFT points so far, 10 runs (81 atoms): 490 to 1,365 s each on 16 vCPUs (AMD EPYC, Intel Xeon).", "r²SCAN+rVV10 points that settle a minimum, and its search for lower states, in the DFT code, 10 runs (81 atoms): 41 to 65 s each on one H100.", "r²SCAN+rVV10 points that settle a saddle, and its search for lower states, in the DFT code, 9 runs (81 atoms): 49 to 109 s each on one H100.", "r²SCAN+rVV10 single point of a clean slab, with the search for lower states, in the DFT code (80 atoms): 733 s on 16 vCPUs (AMD EPYC).", "r²SCAN+rVV10 states of a free atom in the DFT code (1 atoms): 31 s on 8 vCPUs (AMD EPYC).", "PBEsol relaxation of a bulk metal in the DFT code (1 atoms): 7 s on 8 vCPUs (AMD EPYC).", "PBEsol relaxation of a clean slab, 2 runs (80 atoms): 36 to 327 s each on 16 vCPUs (AMD EPYC).", "PBEsol single point of a clean slab, with the search for lower states, in the DFT code (80 atoms): 518 s on 16 vCPUs (AMD EPYC).", "PBEsol states of a free atom in the DFT code (1 atoms): 13 s on 8 vCPUs (AMD EPYC).", "PBEsol points that settle a minimum, and its search for lower states, in the DFT code, 7 runs (81 atoms): 34 to 67 s each on one H100.", "PBEsol points that settle a saddle, and its search for lower states, in the DFT code, 6 runs (81 atoms): 36 to 50 s each on one H100.", "PBEsol single points that steer the search in the DFT code, 7 runs (81 atoms): 16 to 33 s each on one H100.", "RPBE relaxation of a bulk metal in the DFT code (1 atoms): 7 s on 8 vCPUs (AMD EPYC).", "RPBE relaxation of a clean slab, 2 runs (80 atoms): 45 to 316 s each on 16 vCPUs (AMD EPYC).", "RPBE single point of a clean slab, with the search for lower states, in the DFT code (80 atoms): 521 s on 16 vCPUs (AMD EPYC).", "RPBE states of a free atom in the DFT code (1 atoms): 13 s on 8 vCPUs (AMD EPYC).", "RPBE points that settle a minimum, and its search for lower states, in the DFT code, 2 runs (81 atoms): 44 to 45 s each on one H100.", "RPBE points that settle a saddle, and its search for lower states, in the DFT code, 2 runs (81 atoms): 80 to 83 s each on one H100.", "r²SCAN+rVV10 relaxation of a clean slab (80 atoms): 21 s on one H100.", "r²SCAN+rVV10 single point of a clean slab, with the search for lower states, in the DFT code (80 atoms): 32 s on one H100.", "PBEsol relaxation of a clean slab (80 atoms): 18 s on one H100.", "PBEsol single point of a clean slab, with the search for lower states, in the DFT code (80 atoms): 26 s on one H100.", "RPBE relaxation of a clean slab (80 atoms): 16 s on one H100.", "RPBE single point of a clean slab, with the search for lower states, in the DFT code (80 atoms): 25 s on one H100."]}